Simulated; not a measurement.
{"formula": "AgCu2SiS4", "space_group": "I-42m", "property": "magnetic moments under pressure", "method": {"name": "r²SCAN, from cells of slightly less and more volume with the shape and atoms relaxed, at 0 K", "program": "dft", "known_error": "In our tests of r²SCAN on three strongly magnetic metals, the net moment's fall with pressure was within 12% of the measured one in two of them, but three times too small in YFe₂, and in 29 crystals whose d ln m/d ln V was 1 or more, another meta-GGA found no magnetic order in half, and typically differed by a factor of two in the rest."}, "caution": "The crystal's structure or ground state is in some doubt; see the notes after the results.", "structure": {"cell": {"a": 5.475, "c": 9.971}, "sites": [["Ag", "2a", 0, 0, 0], ["Cu", "4d", 0, 0.5, 0.25], ["Si", "2b", 0, 0, 0.5], ["S", "8i", 0.2209, 0.2209, 0.3709]], "relaxed_in": "r²SCAN", "starting_structure": "a calculated one from the Alexandria database"}, "values": {"log_moment_slope_with_log_volume": 8.44, "hydrostatic_bulk_modulus_GPa": 79.2}, "ground_state": {"method": "r²SCAN", "program": "dft", "energy_above_hull_meV_per_atom": 7, "magnetic_order": "ferromagnetic", "kind_of_order_is_decided_in_this_method": false}, "notes_on_the_results": {"notes": ["With 2% less and more volume (steps of 0.02 in ln V), and the shape and atoms relaxed, in the same magnetic order, the pressure changes by +1.65 and −1.51 GPa, which is a bulk modulus of 79.2 GPa. Each 1% of volume changes a by 0.28% and c by 0.44%.", "The integral of the spin density's size, which is 0.09 μB per atom, changes by −19.31% when squeezed and by +14.44% when stretched, so d ln m/d ln V is 8.44. The net moment changes by −0.139 and +0.103 μB per formula unit.", "The remaining notes are on the crystal's structure and ground state.", "The magnetic order is undecided, since the lowest states are too close to rank with confidence. DFT often gives a metal weak moments that the real one lacks, so this one's may not be real."]}, "run_times": {"this_property": ["r²SCAN relaxation in a fixed cell, 5 runs (8 atoms, 600 k-points, spin-polarised): from 18 s (2 steps) to 25 s (3 steps) on 16 vCPUs (AMD EPYC), summing to 1.8 min."]}}